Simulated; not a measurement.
{"fragment": "CH3I", "formula": "CH3I", "face": "Rh(111)", "about": "Part of a network of reactions for the thermal atomic layer deposition of Rh on itself. The slab was cut from the crystal at rev-vdW-DF2's lattice (a = 3.811 Å), and is 6.6 Å thick, with its lowest 50% of atoms held. In rev-vdW-DF2's tests of this slab with Cl, CO and an adatom, a finer k-mesh than the energies' moved an energy of adsorption by up to 0.01 eV (0.6%), a wider cell (where the site was the same) by 0.04 eV (2.1%), and more held layers by 0.06 eV (3.0%), where the percentages are of those energies' mean size. The clean slab has no moment in rev-vdW-DF2, but r²SCAN+rVV10 has a magnetic state that is 3 meV an atom lower, which isn't used.", "method": "Plane-wave PAW DFT. rev-vdW-DF2 made the structures and vibrations, from starts that learned potentials proposed, and r²SCAN+rVV10, optB88-vdW and RPBE are single points on those structures. optB88-vdW is close kin to rev-vdW-DF2, so their agreement shows little, and RPBE has no dispersion, so it binds large fragments too weakly. A star marks what is adsorbed. Each fragment is alone in its cell on a clean face, where a film that grows is crowded and rough. Energies are electronic, with no zero-point energy unless they say so. The slab is Rh64, with its lowest 32 atoms held, in a cell of 1.01 nm² by 25 Å, with a dipole correction. Its k-mesh is 2×2 shifted for structures and 3×3 shifted for energies, which are extrapolated from a Gaussian smearing of 0.2 eV. Each energy had a search for lower electronic states. rev-vdW-DF2's also tested for a magnet, and the other methods have spin only where it found one. Free molecules and solids were relaxed in rev-vdW-DF2 too, in cells and meshes of their own, and each method has one cutoff for them and the slab. Atoms count as bonded within 1.22 times the sum of their covalent radii plus 0.1 Å, and hollows of different stacking aren't told apart. Wavenumbers are with the slab held still, so by the reduced mass the stretch of a bond to one of its atoms is too low, by up to about half where that atom is much the lighter.", "search": "The learned potential PET-MAD relaxed 40 starts, which were made by docking it at random sites. It then tried 16 changes to the lowest. Another learned potential relaxed 96 more starts. DFT relaxed 5 of the proposed structures.", "known_errors": ["Against 9 binding energies of H, O and small molecules on Ru, Rh and Ir, derived from measurements, the mean absolute error was 0.33 eV (29% of the mean size) in rev-vdW-DF2, 0.49 (43%) in r²SCAN+rVV10, 0.33 (29%) in optB88-vdW and 0.29 (25%) in RPBE. In rev-vdW-DF2, all of them were too strong. RPBE's error is mostly that of NH₃ and two alkanes, which it binds too weakly or not at all. In rev-vdW-DF2, 7 differences between them of over 0.2 eV (0.61 on average) were 25% off, and 100% had the right sign. So rev-vdW-DF2 missed our pass mark (0.2 eV and 25%, with differences under 50% off and 85% right in sign). Trends between faces are barely tested. No measured case had a halogen, a precursor or a large ligand, or was on Mo or a compound.", "A random 75 early fragments were searched again, about three times as hard and from another seed. In rev-vdW-DF2 that found a state over 0.1 eV lower (3% of a mean formation energy) in 6 of them, by at most 0.8 eV. The larger ones among them had had about 50 to 65 starts on PET-MAD, where later ones have 112."], "adsorption_energy_eV": {"reaction": "CH3I(g) → CH3I*", "rev-vdW-DF2": -1.2, "r²SCAN+rVV10": -1.4, "optB88-vdW": -1.17, "RPBE": -0.33, "range": "1.07 eV, 104% of their mean size (0.23 eV without RPBE)", "signs": "agree"}, "formation_energy_eV": {"reaction": "CH4(g) + HI(g) → CH3I* + H2(g)", "rev-vdW-DF2": -0.54, "r²SCAN+rVV10": -0.67, "optB88-vdW": -0.53, "RPBE": 0.41, "range": "1.08 eV, 201% of their mean size (0.14 eV without RPBE)", "signs": "differ, but only by RPBE's"}, "desorption": {"about": "Whole, by detailed balance with an ideal gas, assuming that every collision sticks with no barrier, on 15 sites a nm². It may react sooner. The adsorbate's atoms vibrate harmonically on a rigid slab, with imaginary modes and those under 50 cm⁻¹ raised to that, which understates the entropy of what is loosely bound.", "°C": [200, 300, 400], "rev-vdW-DF2_zero_point_change_on_adsorbing_eV": -0.0, "free_energy_of_adsorption_at_10_Pa_eV": {"rev-vdW-DF2": [-0.08, 0.14, 0.35], "r²SCAN+rVV10": [-0.29, -0.07, 0.15], "optB88-vdW": [-0.05, 0.17, 0.38], "RPBE": [0.79, 1.01, 1.22]}, "log10_rate_constant_per_s": {"rev-vdW-DF2": [2.9, 5.0, 6.4], "r²SCAN+rVV10": [0.7, 3.2, 4.9], "optB88-vdW": [3.3, 5.3, 6.6], "RPBE": [12.2, 12.6, 12.9], "range": [11.5, 9.4, 8.0], "range_without_RPBE": [2.6, 2.1, 1.7]}}, "in_rev-vdW-DF2": {"bonded": "I to 3 Rh", "bonds_to_the_slab_Å": {"I5–Rh(s)": [2.65, 2.66, 3.06]}, "own_bonds_Å": {"C1–H2": 1.09, "C1–H3": 1.09, "C1–H4": 1.09, "C1–I5": 2.24}, "bader_charge_e": 0.24, "bader_charges_e": {"C1": -0.19, "H2": 0.04, "H3": 0.06, "H4": 0.06, "I5": 0.26}, "work_function_eV": {"clean": 5.43, "with_it": 4.46}, "d_band_centre_of_the_bonded_atoms_when_clean_eV": -1.77, "largest_move_of_a_slab_atom_Å": 0.08, "wavenumbers_cm-1": "41 52 67 78 105 119 391 782 791 1153 1381 1387 2961 3087 3104", "structure_Å": "C1 0.00 0.00 3.38; H2 -0.30 -0.22 4.41; H3 1.04 0.34 3.29; H4 -0.70 0.65 2.85; I5 -0.09 -1.96 2.29; Rh(s) -0.09 -3.98 0.00; Rh(s) -1.48 -1.59 0.06; Rh(s) 1.29 -1.59 0.06"}, "run_times": ["a search for a fragment's poses with the learned potential PET-MAD (69 atoms): 133 s on 16 vCPUs (AMD EPYC).", "relaxations with a learned potential, and not DFT (69 atoms): 10 s on one shared H100.", "rev-vdW-DF2 relaxation of a slab, 6 runs (64 to 69 atoms): 27 to 309 s each on 16 vCPUs (AMD EPYC).", "rev-vdW-DF2 single point on a slab, with a search for lower electronic states, 3 runs (64 to 69 atoms): 18 to 404 s each on 16 vCPUs (AMD EPYC).", "r²SCAN+rVV10 single point on a slab, with a search for lower electronic states, 2 runs (64 to 69 atoms): 101 to 206 s each on 16 vCPUs (AMD EPYC).", "optB88-vdW single point on a slab, with a search for lower electronic states, 2 runs (64 to 69 atoms): 40 to 44 s each on 16 vCPUs (AMD EPYC).", "RPBE single point on a slab, with a search for lower electronic states, 2 runs (64 to 69 atoms): 29 to 46 s each on 16 vCPUs (AMD EPYC).", "rev-vdW-DF2 force constants of an adsorbate by finite differences in the DFT code (69 atoms): 702 s on 16 vCPUs (AMD EPYC)."]}